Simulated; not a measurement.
{"series": "CH3C(CH)NH2*, on the clean faces of conductors", "what_changes": "the face", "about": "These values are gathered from the members' own records, and the series may have further members that aren't given here. A pair of members is compared in the methods that have both. The methods disagree on it if two put it in opposite orders, each by more than any stated margin, and it's otherwise too close to tell if one is within that margin. Signs are counted likewise. A percentage is null where the mean size is within the margin. Agreement between methods doesn't show that they're right.", "quantities": [{"quantity": "the energy of 3 CH4(g) + NH3(g) → CH3C(CH)NH2* + 4.5 H2(g), in eV", "methods_and_checks": ["Plane-wave PAW DFT. rev-vdW-DF2 made the structures and vibrations, from starts that learned potentials proposed, and r²SCAN+rVV10, optB88-vdW and RPBE are single points on those structures. optB88-vdW is close kin to rev-vdW-DF2, so their agreement shows little, and RPBE has no dispersion, so it binds large fragments too weakly. A star marks what is adsorbed. Each fragment is alone in its cell on a clean face, where a film that grows is crowded and rough. Energies are electronic, with no zero-point energy unless they say so. Against 9 binding energies of H, O and small molecules on Ru, Rh and Ir, derived from measurements, the mean absolute error was 0.33 eV (29% of the mean size) in rev-vdW-DF2, 0.49 (43%) in r²SCAN+rVV10, 0.33 (29%) in optB88-vdW and 0.29 (25%) in RPBE. In rev-vdW-DF2, all of them were too strong. RPBE's error is mostly that of NH₃ and two alkanes, which it binds too weakly or not at all. In rev-vdW-DF2, 7 differences between them of over 0.2 eV (0.61 on average) were 25% off, and 100% had the right sign. So rev-vdW-DF2 missed our pass mark (0.2 eV and 25%, with differences under 50% off and 85% right in sign). Trends between faces are barely tested. No measured case had a halogen, a precursor or a large ligand, or was on Mo or a compound."], "members": [{"member": "Co(0001)", "rev-vdW-DF2": 2.08, "r²SCAN+rVV10": 2.49, "optB88-vdW": 2.15, "RPBE": 3.8}, {"member": "CoSi₂(110)", "rev-vdW-DF2": 1.97, "r²SCAN+rVV10": 2.07, "optB88-vdW": 2.0, "RPBE": 3.4}, {"member": "CoSi₂(111)", "rev-vdW-DF2": 2.34, "r²SCAN+rVV10": 2.51, "optB88-vdW": 2.35, "RPBE": 3.59}, {"member": "NiAl(110)", "rev-vdW-DF2": 2.69, "r²SCAN+rVV10": 2.89, "optB88-vdW": 2.68, "RPBE": 4.21}, {"member": "Pt(111)", "rev-vdW-DF2": 1.8, "r²SCAN+rVV10": 1.86, "optB88-vdW": 1.89, "RPBE": 3.54}, {"member": "Rh(111)", "rev-vdW-DF2": 1.63, "r²SCAN+rVV10": 1.75, "optB88-vdW": 1.71, "RPBE": 3.32}, {"member": "θ-CuAl₂(101)", "rev-vdW-DF2": 2.49, "r²SCAN+rVV10": 2.68, "optB88-vdW": 2.43, "RPBE": 3.73}], "agreement": {"margin": 0.05, "all methods but RPBE": {"on_each_member's_sign": {"agree": 7, "disagree": 0}, "on_each_pair's_order": {"agree": 20, "disagree": 0, "too_close_to_tell": 1}}, "all methods": {"on_each_member's_sign": {"agree": 7, "disagree": 0}, "on_each_pair's_order": {"agree": 17, "disagree": 3, "too_close_to_tell": 1}}, "r²SCAN+rVV10 against rev-vdW-DF2": {"on_each_member's_sign": {"agree": 7, "disagree": 0}, "on_each_pair's_order": {"agree": 20, "disagree": 0, "too_close_to_tell": 1}, "mean_difference": 0.179, "mean_absolute_difference_as_percent_of_the_mean_size": 8.3, "mean_absolute_difference_in_changes_between_members_as_percent_of_their_mean_size": 26.8}, "optB88-vdW against rev-vdW-DF2": {"on_each_member's_sign": {"agree": 7, "disagree": 0}, "on_each_pair's_order": {"agree": 21, "disagree": 0}, "mean_difference": 0.03, "mean_absolute_difference_as_percent_of_the_mean_size": 2.3, "mean_absolute_difference_in_changes_between_members_as_percent_of_their_mean_size": 14.0}, "RPBE against rev-vdW-DF2": {"on_each_member's_sign": {"agree": 7, "disagree": 0}, "on_each_pair's_order": {"agree": 17, "disagree": 3, "too_close_to_tell": 1}, "mean_difference": 1.51, "mean_absolute_difference_as_percent_of_the_mean_size": 70.6, "mean_absolute_difference_in_changes_between_members_as_percent_of_their_mean_size": 54.8}}}]}